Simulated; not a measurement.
{"formula": "KLi2BO3", "space_group": "Pnma", "property": "Seebeck coefficient against doping and temperature", "of": {"carriers": "holes"}, "method": {"name": "Boltzmann equation at a constant relaxation time, on r²SCAN's bands with spin–orbit coupling", "program": "The DFT code and BoltzTraP2 26.3.1", "known_error": "In our only tests with gaps over 1 eV in r²SCAN, on three oxides and TiCoSb, whose gaps reach 2.2 eV, it fell short of all 14 measured coefficients, typically by a third."}, "notes": ["BoltzTraP2 interpolated the bands from 86 k-points that symmetry leaves distinct, and misses further points near the edges by about 1 meV.", "Each mass is that of one parabolic band with as many holes and the same conductivity or Seebeck coefficient.", "While one sign of carrier conducts, the coefficient depends on how the relaxation time changes with energy, and not on its length. The second set of values has scattering in proportion to the density of states, which in doped crystals missed measurements by more, nearly always falling short, and sometimes had the wrong sign.", "Doping only moves the Fermi level in the static crystal's bands, which is crude at 10²¹ per cm³. Phonon drag and polarons are left out, and whether the crystal can be so doped or so heated isn't calculated.", "The remaining notes are on the crystal's structure and ground state.", "The gap in r²SCAN is typically 20 to 30% too narrow, by our tests."], "caution": "Some of these results are doubtful; see the notes after them.", "structure": {"cell": {"a": 7.924, "b": 6.382, "c": 6.433}, "sites": [["K", "4c", 0.0061, 0.25, 0.1042], ["Li", "8d", 0.1402, 0.0398, 0.5344], ["B", "4c", 0.3454, 0.25, 0.8292], ["O", "4c", 0.4621, 0.25, 0.9924], ["O", "8d", 0.2111, 0.5597, 0.2571]], "relaxed_in": "r²SCAN", "starting_structure": "a measured one from the Crystallography Open Database"}, "values": {"net_doping_per_cm3": [1e+18, 1e+19, 1e+20, 1e+21], "seebeck_coefficient_microvolt_per_K": {"300 K": [791, 592, 394, 194], "600 K": [821, 622, 424, 222], "900 K": [835, 636, 438, 236]}, "seebeck_coefficient_with_scattering_by_density_of_states_microvolt_per_K": {"300 K": [784, 586, 388, 195], "600 K": [822, 624, 425, 224], "900 K": [835, 636, 438, 236]}, "seebeck_coefficient_by_axis_microvolt_per_K": {"a": {"300 K": [765, 567, 367, 162], "600 K": [826, 628, 430, 234], "900 K": [867, 669, 471, 274]}, "b": {"300 K": [795, 597, 398, 198], "600 K": [820, 622, 423, 220], "900 K": [830, 632, 433, 231]}, "c": {"300 K": [732, 533, 334, 130], "600 K": [824, 626, 429, 239], "900 K": [884, 687, 489, 295]}}, "conductivity_over_relaxation_time_1e18_per_ohm_m_s": {"300 K": [0.0031, 0.031, 0.31, 2.9], "600 K": [0.0022, 0.022, 0.22, 2.1], "900 K": [0.0016, 0.016, 0.16, 1.5]}, "conductivity_over_relaxation_time_by_axis_1e18_per_ohm_m_s": {"a": {"300 K": [0.00052, 0.0052, 0.052, 0.46], "600 K": [0.00033, 0.0033, 0.033, 0.3], "900 K": [0.00026, 0.0026, 0.026, 0.25]}, "b": {"300 K": [0.0082, 0.082, 0.82, 7.9], "600 K": [0.006, 0.06, 0.6, 5.7], "900 K": [0.0043, 0.043, 0.43, 4.1]}, "c": {"300 K": [0.00044, 0.0044, 0.043, 0.34], "600 K": [0.00024, 0.0024, 0.024, 0.21], "900 K": [0.0002, 0.002, 0.02, 0.19]}}, "fermi_level_below_the_valence_band_top_eV": {"300 K": [-0.19, -0.13, -0.07, 0.0], "600 K": [-0.42, -0.3, -0.18, -0.05], "900 K": [-0.66, -0.48, -0.3, -0.12]}, "conductivity_mass_in_electron_masses": {"300 K": [9.2, 9.2, 9.2, 9.7], "600 K": [13, 13, 13, 14], "900 K": [18, 18, 18, 19]}, "seebeck_mass_in_electron_masses": {"300 K": [10, 10, 9.9, 9.1], "600 K": [6.3, 6.3, 6.3, 5.8], "900 K": [4.7, 4.7, 4.6, 4.3]}, "highest_power_factor_over_relaxation_time_1e10_W_per_m_K2_s": {"300 K": 11, "600 K": 10, "900 K": 8.4}, "doping_at_that_power_factor_per_cm3": {"300 K": 1e+21, "600 K": 1e+21, "900 K": 1e+21}, "seebeck_coefficient_at_that_power_factor_microvolt_per_K": {"300 K": 194, "600 K": 222, "900 K": 236}, "gap_of_these_bands_eV": 4.91}, "ground_state": {"method": "r²SCAN", "program": "dft", "energy_above_hull_meV_per_atom": 0, "magnetic_order": "none"}, "notes_on_the_results": {"notes": ["The holes are so heavy that they may hop rather than move in bands, which the calculation assumes.", "The bands have a gap of 4.91 eV, against a gap of 4.91 eV without spin–orbit coupling.", "Within 0.3 eV of their top, the valence bands have maxima at the zone-boundary point k = (0.5, 0, 0) (one valley, shared by 2 bands), at Γ (one valley, 0.15 eV lower), at the zone-boundary point k = (0.5, 0.5, 0.5) (one valley, 0.21 eV lower) and at the zone-boundary point k = (0.5, 0, 0) (one valley, 0.24 eV lower). Here k is in the reciprocal axes of the conventional cell. Valleys with a barrier of under 15 meV between them count as one.", "The values without an axis are for grains of all orientations side by side. It can conduct under 5% as well along c as it does at best, so the coefficient there is of little use.", "The highest power factor is sought among the dopings of 10¹⁷ to 10²¹ per cm³ that give the coefficient the carriers' own sign, and leave the Fermi level within 0.5 eV of the gap. At 300, 600 and 900 K it is still rising at one of those limits."]}, "run_times": {"this_property": ["r²SCAN+SOC single point with band energies, 3 runs (28 atoms, 36 k-points): from 21 s (bands at 27 k-points) to 45 s (bands at 61 k-points) on 16 vCPUs (AMD EPYC), summing to 89 s.", "BoltzTraP2, band interpolation and Boltzmann transport (28 atoms, 17 bands, 86 irreducible k-points): 5 s on 4 vCPUs (Intel Xeon).", "BoltzTraP2, band interpolation and search for valleys (28 atoms, 17 bands, 86 irreducible k-points): 2 s on 4 vCPUs (Intel Xeon).", "Together these used 24 vCPU-minutes."]}}